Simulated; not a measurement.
{"formula": "WSe2", "space_group": "P6_3/mmc", "property": "a dopant's or impurity's charge states, levels and formation energy", "of": {"defect": "interstitial Li"}, "series": ["Guests between the atoms in WSe2 (P6_3/mmc)", "Li between the atoms in different crystals"], "results": {"r²SCAN+rVV10": {"method": {"name": "r²SCAN+rVV10 supercell at one k-point, searched from several starting structures in PBEsol, corrected for its size, and set against HSE06's band edges, with the energies of the states that are stable or nearly so from a larger supercell of 114 atoms at four k-points", "program": "VASP 6.6.1 for the supercells and the alignment of the band edges, and our DFT code for the host's permittivities, gap in HSE06 and competing phases, with our own scripts for the search, the relaxations and the size correction", "known_error": "As it's run here, against 10 measured levels of interstitials (all in Si or Ge), this method was 0.08 eV off on average, or 7% of the gap (18% at worst), where guessing mid-gap is 27% off. Any that it didn't find in the gap (2) count as at its edge. That passed our mark. The tests of the method as it's run here weren't blind: the calculation, and our rules for which values count, were refined after results on those cases had been seen, though nothing was fitted to them. Formation energies were checked only for 8 interstitial 3d metals in Si, and were 0.43 eV (16%) from measured ones on average, and mostly too low.", "formation_energies": "They are VASP's, all raised by 0.01 eV, which is our DFT code's difference from it on single points at a charge of +1, each with its own elements. That is because VASP's PAW files here are lighter."}, "values": {"host_band_gap_in_HSE06_eV": 1.5, "stable_charges": [1, 0], "transition_levels": [{"charges": "+1/0", "rests_on": "a hydrogen-like model with r²SCAN's band mass", "above_valence_band_eV": 1.45, "below_conduction_band_eV": 0.06, "kind": "shallow donor"}], "formation_energy_with_fermi_level_at_valence_band_top_eV": {"+1": 0.32, "0": 1.76}, "formation_energy_with_fermi_level_in_mid_gap_eV": 1.07, "growth_for_these_energies": {"favours_the_defect": "most", "chemical_potentials_from_elements_at_0_K_eV": {"Li": -1.67}, "in_equilibrium_with": ["elemental W", "solid Li₂Se from the Materials Project"]}}, "bader_charges": {"method": "Bader's partition of r²SCAN+rVV10's density in our DFT code, on VASP's structures and spins, in units of e. They are usually much smaller than formal charges.", "by_the_cell's_charge": {"+1": {"guest": 0.89, "nearest_neighbours": [{"element": "Se", "count": 6, "mean_charge": -0.7, "in_the_perfect_crystal": -0.59}]}}}, "second_code": {"method": "Our DFT code repeated the stable states in r²SCAN+rVV10 as single points on VASP's structures and spins, with its own PAW files and its own energies of the elements. It then searched each for a lower electronic state, with the spin free and the atoms held. The structures, the band edges, any change in a larger supercell and any hydrogen-like estimate are taken from the first calculation, so those aren't checked.", "formation_energy_from_the_elements_in_mid_gap": {"VASP_eV": -0.61, "dft_eV": -0.61, "difference_as_percent": 0.8}, "search_by_charge": {"+1": "It found no state more than 0.05 eV lower."}}}, "HSE06": {"method": {"name": "HSE06 supercell at one k-point, with the atoms relaxed from where r²SCAN+rVV10 left them after a search in PBEsol, and corrected for its size, with r²SCAN+rVV10's changes of energy in a larger supercell of 114 atoms at four k-points", "program": "Our DFT code, after the semilocal runs in VASP 6.6.1, with our own scripts for the search, the relaxations and the size correction", "known_error": "As it's run here, against 9 measured levels of interstitials (all in Si or Ge), this method was 0.13 eV off on average, or 12% of the gap (28% at worst), where guessing mid-gap is 26% off. Any that it didn't find in the gap (2) count as at its edge. That missed our pass mark, since it lacked over a fifth of the levels. It gave no value for 1 more. The tests of the method as it's run here weren't blind: the calculation, and our rules for which values count, were refined after results on those cases had been seen, though nothing was fitted to them."}, "values": {"host_band_gap_eV": 1.51, "stable_charges": [1, 0], "transition_levels": [{"charges": "+1/0", "rests_on": "a hydrogen-like model with r²SCAN's band mass", "above_valence_band_eV": 1.46, "below_conduction_band_eV": 0.06, "kind": "shallow donor"}]}}, "DD-RSH-CAM": {"method": {"name": "DD-RSH-CAM supercell at one k-point, with the atoms relaxed from where r²SCAN+rVV10 left them after a search in PBEsol, and corrected for its size, with r²SCAN+rVV10's changes of energy in a larger supercell of 114 atoms at four k-points", "program": "Our DFT code, after the semilocal runs in VASP 6.6.1, with our own scripts for the search, the relaxations and the size correction", "known_error": "As it's run here, against 9 measured levels of interstitials (all in Si or Ge), this method was 0.23 eV off on average, or 20% of the gap (54% at worst), and mostly too high, where guessing mid-gap is 26% off. Any that it didn't find in the gap (2) count as at its edge. That missed our pass mark, since it lacked over a fifth of the levels. It gave no value for 1 more. The tests of the method as it's run here weren't blind: the calculation, and our rules for which values count, were refined after results on those cases had been seen, though nothing was fitted to them."}, "values": {"host_band_gap_eV": 1.51, "stable_charges": [1, 0], "transition_levels": [{"charges": "+1/0", "rests_on": "a hydrogen-like model with r²SCAN's band mass", "above_valence_band_eV": 1.45, "below_conduction_band_eV": 0.06, "kind": "shallow donor"}]}}}, "agreement": "The functionals r²SCAN+rVV10, HSE06 and DD-RSH-CAM agree that this defect can turn positive (a donor level), and that it is stable at a charge of +1 and 0. A level counts here however deep it is, and needn't dope the crystal. The one level that can be compared is (+1/0): r²SCAN+rVV10, HSE06 and DD-RSH-CAM make it shallow by the same hydrogen-like model, and differ by 1% of the gap. These results aren't independent: the hybrids start from r²SCAN+rVV10's structures and spins, or from each other's, and try no other charge, and r²SCAN+rVV10 takes HSE06's band edges.", "formation_energy_from_the_elements_in_mid_gap": {"about": "The guest comes from its element at 0 K, and any atom that it replaces returns to its own, so no compound limits their chemical potentials. The Fermi level is in the middle of HSE06's gap, and each method has its own lowest charge there. The elements have r²SCAN's structures and magnetic orders in each method, but for weak moments and moves worth under 0.05 eV, and any change that r²SCAN found in a larger supercell is added in each. Unless it's noted otherwise, the r²SCAN and rev-vdW-DF2 values are VASP's, shifted by our DFT code's difference from it on single points in r²SCAN. The HSE06 value comes from the same code and supercells as its levels, with no dispersion forces. The rev-vdW-DF2 value comes from single points in VASP on r²SCAN's structures and spins, at each charge within 0.5 eV of the lowest in r²SCAN. HSE06's and rev-vdW-DF2's formation energies haven't been checked against measurements.", "r²SCAN+rVV10": {"program": "VASP, shifted towards our DFT code", "charge": 1, "energy_eV": -0.61}, "HSE06": {"program": "our DFT code", "charge": 1, "energy_eV": -0.46, "by_charge_with_fermi_level_at_valence_band_top_eV": {"+1": -1.22}}, "rev-vdW-DF2": {"program": "VASP, shifted towards our DFT code", "charge": 1, "energy_eV": -0.51}, "agreement": {"on_the_sign": "they agree", "spread_eV": 0.15, "spread_as_percent_of_the_mean_size": 28}}, "explaining_quantities": {"about": "These are for the first supercell, and the charges that came out stable, except those whose energy is only an estimate. Each functional relaxes from the last one's structure, and stops once it's predicted to gain under 8 meV more (16 in r²SCAN, after its first step), so distances may be a few hundredths of an Å off its own minimum, or still the last one's. One k-point can split bonds that should be equal, by as much as 6% for a soft centre in a narrow gap, and so a splitting of that size doesn't show a real distortion. A guest's move off its site may be false too. Orbitals are Kohn–Sham ones at the supercell's one k-point, which misses the band edges, and count from that functional's own valence-band top with no correction for the cell's charge, so they aren't transition levels. The nearest atoms needn't all be bonded.", "host_band_edges_on_r²SCAN+rVV10's_structure_with_the_mean_potentials_aligned": {"r²SCAN+rVV10": {"valence_band_top_eV": 0.0, "conduction_band_bottom_eV": 1.12}, "HSE06": {"valence_band_top_eV": -0.2, "conduction_band_bottom_eV": 1.3}}, "host_static_permittivity_in_r²SCAN_principal_values": [6.3, 14.6, 14.6], "r²SCAN+rVV10": {"moments_and_shares": "within VASP's atomic spheres", "by_charge": {"+1": {"no_atom_moved_in_this_functional": true, "nearest_atoms_Å": {"Se": [2.54, 2.55, 2.57, 2.57, 2.59, 2.59]}, "largest_move_of_a_host_atom_Å": 0.08, "the_cell's_moment_μB": 0, "highest_filled_orbital": {"eV": -0.26, "percent_on_the_guest": 0}, "lowest_empty_orbital": {"eV": 1.46, "percent_on_the_guest": 1}}}}, "HSE06": {"moments_and_shares": "Hirshfeld's and Voronoi's, in our DFT code", "by_charge": {"+1": {"no_atom_moved_in_this_functional": true, "nearest_atoms_Å": {"Se": [2.55, 2.56, 2.57, 2.58, 2.59, 2.6]}, "largest_move_of_a_host_atom_Å": 0.08, "the_cell's_moment_μB": 0, "highest_filled_orbital": {"eV": -0.29, "percent_on_the_guest": 0}, "lowest_empty_orbital": {"eV": 1.87, "percent_on_the_guest": 2}}}}, "DD-RSH-CAM": {"moments_and_shares": "Hirshfeld's and Voronoi's, in our DFT code", "by_charge": {"+1": {"nearest_atoms_Å": {"Se": [2.54, 2.55, 2.57, 2.57, 2.58, 2.58]}, "largest_move_of_a_host_atom_Å": 0.07, "the_cell's_moment_μB": 0, "highest_filled_orbital": {"eV": -0.28, "percent_on_the_guest": 0}, "lowest_empty_orbital": {"eV": 1.86, "percent_on_the_guest": 2}}}}}, "structure": {"host": {"relaxed_in": "r²SCAN+rVV10", "relaxed_by": "our DFT code", "cell": {"a": 3.3, "c": 13.151}, "sites": [["W", "2c", "1/3", "2/3", 0.25], ["Se", "4f", "1/3", "2/3", 0.6234]], "starting_structure": "a measured one from the Crystallography Open Database"}, "defect_in_r²SCAN+rVV10": {"supercell_vectors_Å": [[9.9, 0.0, 0.0], [4.95, 8.574, 0.0], [0.0, 0.0, 13.151]], "the_16_nearest_atoms_from_the_guest_by_charge_Å": {"+1": [["Se", 0.02, -1.91, 1.68], ["Se", -1.65, 0.99, 1.67], ["Se", -1.65, -0.95, -1.72], ["Se", 1.69, 0.99, 1.68], ["Se", 1.68, -0.95, -1.72], ["Se", 0.02, 1.94, -1.72], ["W", -1.64, -0.94, 3.32], ["W", 1.67, -0.94, 3.32], ["W", 0.01, 1.93, 3.32], ["W", 0.02, -1.9, -3.36], ["W", -1.64, 0.97, -3.37], ["W", 1.68, 0.97, -3.37], ["Se", -3.28, -1.88, 1.65], ["Se", 3.32, -1.88, 1.65], ["Se", -3.29, 1.92, -1.7], ["Se", 0.02, -3.8, -1.7]]}}}, "notes": {"on all the methods": ["Charges from +1 to −1 were calculated, in a supercell of 54 atoms whose images lie 9.9 Å apart. There, at one mean-value k-point, away from Γ, VASP relaxed 20 defect structures with PBEsol, and then, with r²SCAN+rVV10, the best at each charge that the defect held. A relaxation stops, often at its first step in the second functional, once it is predicted to gain under 4 meV more in the first or 8 meV in the second (16 after its first step), and that gain is counted. One that runs out of steps may have up to 50 meV left. The size correction (after Kumagai and Oba) uses a static permittivity of 6.4 to 14.6 by axis. That correction takes the crystal as uniform, and served for the search's comparisons of sites, structures and spins in PBEsol and r²SCAN+rVV10, and for relaxation energies. For the formation energies and levels it was then replaced, in each functional and supercell, by a like correction for a Gaussian charge in a stack of dielectric slabs, one for each layer, with 0.7 Å of vacuum between them and the same overall permittivities. That includes a dipole across the nearest gap between layers, whose size was matched to the far atoms' potentials. None of the tests against measurements used the slabs. Of the structures in PBEsol, 12 began from random places, at a charge of +1. Where PBEsol left other forms near the best there, the lowest few were relaxed in r²SCAN+rVV10 too. That stage found no clearly lower state that is counted. Since the first supercell's size can decide between close structures, two more of them, at a charge of +1, were relaxed in r²SCAN+rVV10 in a larger one too. No clearly lower state came of that.", "Each layer's mean position in its plane was held, since in a supercell one defect can make whole layers slide, as it couldn't in a large crystal.", "Only its likeliest places and some random ones were calculated, so a lower one may have been missed.", "A guest that takes a host atom's site, and leaves that atom between the others, can count as this defect too, but the search often misses such forms. The values aren't compared with those of the two as separate defects, which may cost less.", "Only the nearest neighbours are listed, so longer bonds may be left out.", "Every value leaves out spin–orbit coupling, which in r²SCAN+rVV10 narrows the host's gap by 0.08 eV (7%).", "The host was relaxed with its symmetry kept. On a coarser k-mesh that both codes took, VASP's gap with the supercell's PAW files differs from our DFT code's in HSE06 by +0.019 eV (+1.3%), and in DD-RSH-CAM by +0.040 eV (+2.7%).", "DD-RSH-CAM's share of exact exchange comes from the electronic permittivity in r²SCAN, and wasn't made self-consistent. Fitted to the screening in the random-phase approximation on r²SCAN's bands, its inverse range is 1.36 Å⁻¹.", "The search can still miss a lower structure. In 91 settled defects of a random sample, twelve further random starting structures at each charge that they held lowered the least energy at some Fermi level by over 0.1 eV in 11, in r²SCAN's first supercell. The median of those falls was 0.4 eV (17% of the gap), and the largest 1.9 eV. Counting unstable charges too, 27 of 424 states fell by over 0.1 eV. This record's values include no such further random structures.", "To scale any error here, 0.1 eV is 6.7% of this crystal's gap in HSE06. The tests and other runs of ours that the methods' notes cite mostly used earlier builds of the programs."], "on r²SCAN+rVV10": ["Aligned by the mean electrostatic potential, HSE06's valence-band top lies 0.20 eV below r²SCAN+rVV10's, and its conduction-band bottom 0.18 eV above r²SCAN+rVV10's, whose gap is 1.12 eV with the supercell's settings. Unless it is said below, a deep level stays put while those edges move, so its depth changes by that edge's shift.", "With r²SCAN+rVV10, VASP also relaxed the states that are stable or nearly so in a larger supercell, of 114 atoms whose images lie 14.4 Å apart, and corrected them likewise. That changed their energies by +0.01 eV at +1. In that cell they and the perfect crystal were last relaxed with four k-points in place of one, which by itself changed their energies by up to 0.01 eV. The results include those changes, while the structures are the first cell's. Any other charge takes the change of the nearest one that was repeated. Counting from the valence-band top, the first cell alone gave (+1/0) shallow, about 0.056 eV from the conduction-band bottom by a hydrogen-like model.", "The level (+1/0) is shallow: no deeper state of its electron was found by a search that began in PBEsol, and a hydrogen-like model with a calculated band mass of 0.5 free-electron masses binds it by roughly 0.056 eV.", "At a charge of +1, it has 6 Se at 2.54 to 2.59 Å.", "From its element at 0 K, whatever else that would form, it costs 1.67 eV less.", "The chemical potentials rest on energies at 0 K in r²SCAN+rVV10, by our DFT code, of the elements, the host and any competing phases, each relaxed within its symmetry and searched for lower magnetic states in small cells. Those phases were picked from lists of known and predicted crystals by earlier calculations and learned potentials' estimates, so one may have been missed. Unmeasured cells that seem to be only the host with a little of the guest weren't counted."], "on HSE06": ["Our DFT code then relaxed the perfect cell and two of the defect's structures in HSE06, on the same lattice but without dispersion forces. The perfect cell's atoms moved by up to 0.01 Å, which gained 0.03 eV, and the defect's structures were given the same moves beforehand. The valence-band top and the gap of 1.51 eV are HSE06's by our DFT code for the crystal's own cell, whose atoms were relaxed likewise, but on a k-mesh and with its symmetry kept. That widened the gap by 0.01 eV.", "At each structure's end our DFT code searched for a lower electronic state, with the net spin free. The atoms were held in that search, so it can miss a state that is lower only once they have moved. For the states that count it found none more than 0.03 eV lower.", "With r²SCAN+rVV10, VASP also relaxed the states that are stable or nearly so in a larger supercell, of 114 atoms whose images lie 14.4 Å apart, and corrected them likewise. That changed their energies by +0.01 eV at +1. In that cell they and the perfect crystal were last relaxed with four k-points in place of one, which by itself changed their energies by up to 0.01 eV. HSE06 wasn't run in that cell, and its energies at those charges are given the same changes. Any other charge takes the change of the nearest one that was repeated.", "As the Fermi level rises through the gap, the defect's charge goes from +1 to 0. (+1/0) is shallow: no deeper state of its electron was found, and a hydrogen-like model with a calculated band mass of 0.5 free-electron masses binds it by roughly 0.056 eV. No negative state was found to be stable in the gap.", "Counting from the valence-band top, the study from r²SCAN+rVV10's energies, in HSE06's gap of 1.50 eV on r²SCAN's structure, has (+1/0) shallow, about 0.056 eV from the conduction-band bottom by a hydrogen-like model.", "At a charge of +1, it has 6 Se at 2.55 to 2.60 Å.", "In HSE06 some of the charge is in a band at a charge of 0, so that state is left out.", "The defect's own relaxation in HSE06 gained 0.00 eV at +1.", "These further numbers aren't settled. A state at a charge of 0 isn't counted, since some of the charge is in a band. If it is counted, then by HSE06's own states, at +1 and 0, (+1/0) lies 0.10 eV inside the conduction band. The energy of so spread an electron depends on the cell. At its one k-point, the perfect crystal's lowest empty level lies 0.38 eV above the conduction-band bottom, and the electron gains up to 0.12 eV by exchange with itself.", "A shallow level's depth isn't the hybrid's own, since the model takes the mass and permittivity that the study in r²SCAN used."], "on DD-RSH-CAM": ["Our DFT code then relaxed the perfect cell and two of the defect's structures in DD-RSH-CAM, on the same lattice but without dispersion forces. The perfect cell's atoms moved by up to 0.01 Å, which gained 0.02 eV, and the defect's structures were given the same moves beforehand. The valence-band top and the gap of 1.51 eV are DD-RSH-CAM's by our DFT code for the crystal's own cell, whose atoms were relaxed likewise, but on a k-mesh and with its symmetry kept. That widened the gap by 0.01 eV. DD-RSH-CAM's share of exact exchange falls from 100% at short range to 8% at long range, which is the inverse of the crystal's electronic permittivity, and is half way between at 0.4 Å. Where a band edge is made of d levels whose shell isn't full, DD-RSH-CAM's gap can be far too wide: by 1 to 3 eV in the monoxides from MnO to NiO (Liu et al., 2020, J. Phys.: Condens. Matter 32, 015502). In our tests it is 0.7 eV too wide in TiO₂, whose shell is empty, and in LiCoO₂, whose cobalt has no moment, it is 6.5 eV where HSE06 gives 4.2.", "At each structure's end our DFT code searched for a lower electronic state, with the net spin free. The atoms were held in that search, so it can miss a state that is lower only once they have moved. For the states that count it found none more than 0.03 eV lower.", "With r²SCAN+rVV10, VASP also relaxed the states that are stable or nearly so in a larger supercell, of 114 atoms whose images lie 14.4 Å apart, and corrected them likewise. That changed their energies by +0.01 eV at +1. In that cell they and the perfect crystal were last relaxed with four k-points in place of one, which by itself changed their energies by up to 0.01 eV. DD-RSH-CAM wasn't run in that cell, and its energies at those charges are given the same changes. Any other charge takes the change of the nearest one that was repeated.", "As the Fermi level rises through the gap, the defect's charge goes from +1 to 0. (+1/0) is shallow: no deeper state of its electron was found, and a hydrogen-like model with a calculated band mass of 0.5 free-electron masses binds it by roughly 0.056 eV. No negative state was found to be stable in the gap.", "Counting from the valence-band top, the study from r²SCAN+rVV10's energies, in HSE06's gap of 1.5 eV, has (+1/0) shallow, about 0.056 eV from the conduction-band bottom by a hydrogen-like model.", "At a charge of +1, it has 6 Se at 2.54 to 2.58 Å.", "In DD-RSH-CAM some of the charge is in a band at a charge of 0, so that state is left out.", "The defect's own relaxation in DD-RSH-CAM gained 0.01 eV at +1.", "These further numbers aren't settled. A state at a charge of 0 isn't counted, since some of the charge is in a band. If it is counted, then by DD-RSH-CAM's own states, at +1 and 0, (+1/0) lies 0.06 eV inside the conduction band. The energy of so spread an electron depends on the cell. At its one k-point, the perfect crystal's lowest empty level lies 0.39 eV above the conduction-band bottom, and the electron gains up to 0.15 eV by exchange with itself.", "A shallow level's depth isn't the hybrid's own, since the model takes the mass and permittivity that the study in r²SCAN used."]}, "run_times": ["HSE06 single point, with a search for lower states, in our DFT code (54 atoms): 326 s on 8 vCPUs (AMD EPYC).", "HSE06 relaxation, with a search for lower states, in our DFT code (54 atoms): 238 s on 8 vCPUs (AMD EPYC).", "HSE06 band edges of the host in our DFT code (6 atoms): 7 s on 16 vCPUs (AMD EPYC).", "HSE06 relaxation of the host's own cell in our DFT code (6 atoms): 26 s on 8 vCPUs (Intel Xeon).", "HSE06 band edges of the host in our DFT code (6 atoms): 41 s on 8 vCPUs (Intel Xeon).", "HSE06 relaxation, with a search for lower states, in our DFT code, 2 runs (55 atoms): 14 to 26 s each on one H200.", "DD-RSH-CAM single point, with a search for lower states, in our DFT code (54 atoms): 527 s on 8 vCPUs (AMD EPYC).", "DD-RSH-CAM relaxation, with a search for lower states, in our DFT code, 3 runs (54 to 55 atoms): 187 to 1,224 s each on 8 vCPUs (AMD EPYC).", "DD-RSH-CAM band edges of the host in our DFT code (6 atoms): 7 s on 16 vCPUs (AMD EPYC).", "DD-RSH-CAM relaxation of the host's own cell in our DFT code (6 atoms): 17 s on 8 vCPUs (Intel Xeon).", "DD-RSH-CAM band edges of the host in our DFT code (6 atoms): 17 s on 8 vCPUs (AMD EPYC).", "HSE06 single point of a reference in our DFT code (1 atoms): 20 s on 8 vCPUs (Intel Xeon).", "r²SCAN+rVV10 single point, with a search for lower states, in our DFT code, 2 runs (54 to 55 atoms): 82 to 203 s each on 8 vCPUs (AMD EPYC, Intel Xeon).", "r²SCAN+rVV10 single point of a reference in our DFT code (1 atoms): 7 s on 8 vCPUs (Intel Xeon)."]}